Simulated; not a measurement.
{"formula": "Bi6WO12", "space_group": "R-3", "property": "point defect", "of": {"defect": "O vacancy", "site": ["O", "18f", 0.0398, 0.2012, 0.3869]}, "method": {"name": "r²SCAN+rVV10 supercell at one k-point, searched from several starting structures in PBEsol, corrected for its size, and set against HSE06's band edges", "program": "VASP 6.6.1, with our DFT code for the band edges and the permittivity, and pydefect 0.10.1 for the correction", "known_error": "Seven anion vacancies' levels were 0.6 eV from measured ones on average; formation energies were 0.5 eV off for Schottky and Frenkel pairs, nearly all in halides, and a like calculation of neutral oxygen vacancies was 0.8 eV off."}, "notes": ["Charges from +2 to −2 were calculated, in a supercell of 76 atoms whose images lie 10.4 Å apart. There, at one mean-value k-point, away from Γ, VASP relaxed 14 defect structures with PBEsol, and then, with r²SCAN+rVV10, the best at each charge that the defect held. A relaxation stops, often at its first step in the second functional, once it is predicted to gain under 4 meV more in the first or 8 meV in the second, and that gain is counted. One that runs out of steps may have up to 50 meV left. The size correction (after Kumagai and Oba) uses a static permittivity of 37 to 82 by axis. Of two sites it is on the one that is lowest at a charge of +2, by 0.11 eV in PBEsol. Its other charges were started only there, and on another site its levels may differ.", "In such a compound of Bi and W, HSE06's gap may be too wide as well as too narrow, and the levels' depths err with it. The edges' error also passes into the formation energies of charged states, and of those with a shallow or localised carrier.", "The remaining notes are on the crystal's structure and ground state.", "Without spin–orbit coupling, a wide gap in r²SCAN+rVV10 of an oxide of Bi is typically within about 10% of the measured edge of absorption.", "With spin–orbit coupling a gap in r²SCAN+rVV10 is usually too narrow, so it needn't be nearer the real one than the gap without."], "caution": "Some of these results are doubtful; see the notes after them.", "values": {"host_band_gap_eV": 3.33, "stable_charges": [2, 0], "further_charges_may_be_stable": true, "transition_levels": [{"charges": "+2/0", "above_valence_band_eV": 2.05, "below_conduction_band_eV": 1.28}], "formation_energy_with_fermi_level_at_valence_band_top_eV": {"+2": -2.82, "+1": -0.43, "0": 1.28}, "formation_energy_with_fermi_level_in_mid_gap_eV": 0.51, "growth_for_these_energies": {"favours_the_defect": "most", "chemical_potentials_from_elements_at_0_K_eV": {"O": -2.24}, "in_equilibrium_with": ["the phases into which the crystal would decompose, in its place", "elemental Bi", "solid Bi₂O₃ from the Materials Project"]}, "opposite_growth": {"chemical_potentials_from_elements_at_0_K_eV": {"O": -1.1}, "in_equilibrium_with": ["the phases into which the crystal would decompose, in its place", "O₂ gas at 1000 K and 1 bar"], "adds_to_formation_energy_eV": 1.14}, "capture_of_a_carrier": {"charge_before": 0, "captures": "hole", "zero_phonon_line_eV": 1.71, "relaxation_energy_eV": 0.84, "mean_phonon_energy_meV": 35, "huang_rhys_factor": null, "classical_barrier_to_nonradiative_capture_eV": 0.23, "emission_peak_if_radiative_eV": 0.87, "emission_width_at_300_K_eV": 0.53}}, "structure": {"cell": {"a": 10.357, "c": 9.315}, "sites": [["Bi", "18f", 0.0474, 0.2407, 0.6582], ["W", "3a", 0, 0, 0], ["O", "18f", 0.0423, 0.1704, 0.8835], ["O", "18f", 0.0398, 0.2012, 0.3869]], "relaxed_in": "r²SCAN+rVV10", "starting_structure": "a calculated one from the Alexandria database"}, "ground_state": {"method": "r²SCAN+rVV10", "program": "our DFT code", "energy_above_hull_meV_per_atom": 16, "magnetic_order": "none"}, "notes_on_the_results": {"notes": ["Aligned by the mean electrostatic potential, HSE06's valence-band top lies 0.45 eV below r²SCAN+rVV10's, and its conduction-band bottom 0.33 eV above r²SCAN+rVV10's, whose gap is 2.54 eV with the supercell's settings. These values leave out spin–orbit coupling, which narrows the ground state's gap by 0.53 eV. Unless it is said below, a deep level stays put while those edges move, so its depth changes by that edge's shift.", "The level (+2/0) takes more than one electron at once (negative U), and there the charge +1 lies 0.34 eV higher.", "At a charge of +2, its 3 nearest Bi (at first 2.16 to 2.56 Å away) move by 0.1 to 0.3 Å outwards. At a charge of 0, its 3 nearest Bi (at first 2.16 to 2.56 Å away) move by up to 0.2 Å outwards and 0.3 Å inwards. At a charge of −2, its 3 nearest Bi (at first 2.16 to 2.56 Å away) move by up to 0.1 Å outwards and 0.6 Å inwards.", "These energies put the crystal 16 meV per atom above its competing phases of other formulas, which is within the functional's error, so it is taken as level with them, which narrows the chemical potentials' range or fixes them.", "At a charge of 0 the defect can capture a hole from the valence-band top, which frees 1.71 eV. The atoms then move, by 9.6 amu^½ Å in mass-weighted distance, and give 0.84 eV to phonons, so the emission peaks at 0.87 eV. Of that relaxation, 0.24 eV is the correction for the cell's size, mostly for the ions' polarisation beyond it. The motion and its forces are only those within the cell. By the forces that set off that motion, the phonons' mean energy is 35 meV, and so the Huang–Rhys factor is 24. That makes the band 0.40 eV wide at half its height in the cold, and 0.53 eV at 300 K. The two states' parabolas cross 0.23 eV up, which is the classical barrier to capture without light. Any error in HSE06's gap passes into these energies. This capture is at the level (+1/0), 1.71 eV above the valence-band top and 1.61 eV below the conduction-band bottom. That isn't among the levels above, since the state at a charge of +1 misses being stable by 0.34 eV where it comes nearest. In that state, with one unpaired electron and 50% of the atoms' spin on two Bi, its 3 nearest Bi (at first 2.16 to 2.56 Å away) move by up to 0.1 Å outwards and 0.1 Å inwards. Stiff modes rule the phonons' mean energy, and far softer ones the atoms' motion, so that Huang–Rhys factor can't be trusted. In our tests in GaN, this method's emission peaks were 0.15 to 0.9 eV too low.", "At a charge of −2, but for the move of the conduction-band bottom to HSE06's, electrons are bound hardly more deeply than in the perfect crystal, if at all, and may lie on the host. So that charge isn't counted. Whether a charge more negative than 0 is stable isn't known, since that turns on an energy that this method can't give.", "These numbers aren't settled, and are only for information. With the Fermi level at the valence-band top, the formation energy came out at 4.43 eV at a charge of −1 and 6.60 eV at −2. Counted from the valence-band top, the runs put the level (0/−2) at 2.66 eV.", "O₂ is taken as no richer than at 1000 K and 1 bar, and all else is at 0 K. With the Fermi level less than 1.41 eV above the valence-band top its energy is below zero, so it would form until it had pushed the Fermi level back."]}, "run_times": {"this_property": ["Our DFT code, r²SCAN single point, 2 runs (19 atoms): 6 s (54 k-points) and 16 s (162 k-points) on 4 vCPUs (Intel Xeon 6975P-C).", "Our DFT code, r²SCAN single point with band energies, 3 runs (19 atoms): from 12 s (54 k-points, bands at 40 k-points) to 15 s (54 k-points, bands at 47 k-points) on 4 vCPUs, summing to 39 s.", "Our DFT code, HSE06 single point with band energies (19 atoms, 54 k-points, bands at 3 k-points): 2.0 min on 16 vCPUs (AMD EPYC).", "Our DFT code, r²SCAN DFPT Γ-point phonons, permittivity and Born charges with their ground state (19 atoms, 4×4×4 k-mesh, further k-points of its own for the field's response): 67 s on 16 vCPUs (AMD EPYC).", "pydefect, finite-size charge corrections, 17 runs: 2 to 3 s each on 4 vCPUs, summing to 41 s.", "Its runs, timed or not, include those on the perfect crystal, and any on an element, but not those behind its hull of competing phases."]}}